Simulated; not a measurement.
{"formula": "Rb6PbBr8", "space_group": "R-3", "property": "effective masses", "method": {"name": "r²SCAN+rVV10 without spin–orbit coupling or phonons, as the bare bands' conductivity masses, averaged over each edge's carriers at 300 K", "program": "The DFT code and BoltzTraP2 26.3.1"}, "notes": ["A carrier's mass is the harmonic mean over directions.", "The distance to the next band is the least at one k-point, among the states within 0.1 eV of the edge.", "A density-of-states mass gives the effective density of states at 300 K, and can lie under the conductivity mass where a band isn't parabolic.", "Spin–orbit coupling on its heavy atoms can change the masses markedly.", "Coordinates of k are in the reciprocal axes of the conventional cell.", "The remaining notes are on the crystal's structure and ground state.", "Without spin–orbit coupling, the gap in r²SCAN+rVV10 of a halide of Tl or Pb is typically about 10% too narrow.", "With spin–orbit coupling a gap in r²SCAN+rVV10 is usually too narrow, so it needn't be nearer the real one than the gap without."], "caution": "Some of these results are doubtful; see the notes after them.", "structure": {"cell": {"a": 9.961, "c": 20.009}, "sites": [["Rb", "18f", 0.0154, 0.403, 0.9208], ["Pb", "3a", 0, 0, 0], ["Br", "6c", 0, 0, 0.3415], ["Br", "18f", 0.0084, 0.2547, 0.086]], "relaxed_in": "r²SCAN+rVV10", "starting_structure": "a calculated one from the Alexandria database"}, "values": {"electron_mass_mₑ": 2.4, "electron_masses_by_direction_mₑ": {"in the ab plane": 2.2, "along c": 2.6}, "electron_density_of_states_mass_mₑ": 5.9, "effective_density_of_conduction_states_at_300_K_per_cm3": 3.6e+20, "conduction_bottom_at": "zone-boundary point k = (0.5, 0, 0.5)", "distance_to_the_next_conduction_band_eV": 0.06, "hole_mass_mₑ": 15, "hole_masses_by_direction_mₑ": {"in the ab plane": 12, "along c": 47}, "hole_density_of_states_mass_mₑ": 9.8, "effective_density_of_valence_states_at_300_K_per_cm3": 7.7e+20, "valence_top_at": "zone-boundary point k = (0, 0, 1.5)", "distance_to_the_next_valence_band_eV": 0.18}, "ground_state": {"method": "r²SCAN+rVV10", "program": "dft", "energy_above_hull_meV_per_atom": 22, "magnetic_order": "none"}, "notes_on_the_results": {"on_the_method": {"known_error": "We have no test on bands as narrow as its holes', whose masses depend strongly on the functional, and whose real carriers often hop as small polarons."}}, "run_times": {"this_property": ["r²SCAN+rVV10 single point with band energies, 5 runs (15 atoms, 3×3×3 k-mesh): from 5 s (bands at 18 k-points) to 34 s (bands at 152 k-points) on 16 vCPUs, summing to 92 s.", "r²SCAN+rVV10 single point with band energies (15 atoms, 3×3×3 k-mesh, bands at 1 k-point): 6 s on 4 vCPUs (AMD EPYC).", "BoltzTraP2, band interpolation and Boltzmann transport (15 atoms, 11 bands, 409 irreducible k-points): 4 s on 4 vCPUs (AMD EPYC).", "Together these used 25 vCPU-minutes."]}}